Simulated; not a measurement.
{"formula": "SrMgB2O5", "space_group": "P2_1/c", "property": "point defect", "of": {"defect": "Sr vacancy"}, "method": {"name": "DD-RSH-CAM supercell at one k-point, with the atoms held where r²SCAN left them after a search in PBEsol, and corrected for its size", "program": "VASP 6.6.1, with our DFT code for the band gap and the permittivities, and pydefect 0.10.1 for the correction"}, "notes": ["Charges from +2 to −2 were calculated, in a supercell of 144 atoms whose images lie 12.4 Å apart. There, at one mean-value k-point, away from Γ, VASP relaxed 60 defect structures with PBEsol, and then, with r²SCAN, the best at each charge that the defect held. A relaxation stops, often at its first step in the second functional, once it is predicted to gain under 4 meV more in the first or 8 meV in the second, and that gain is counted. One that runs out of steps may have up to 50 meV left. The size correction (after Kumagai and Oba) uses a static permittivity of 6.9 to 9.0 by axis.", "VASP then ran DD-RSH-CAM on four of the defect's structures and on the perfect cell, with the atoms held. Those are the states that were stable in r²SCAN or might become so, and the hybrid hasn't tested any other charge. The valence-band top is the perfect cell's highest level, moved by r²SCAN's step from its k-point to the true top, and the gap of 9.0 eV is DD-RSH-CAM's by our DFT code. DD-RSH-CAM's share of exact exchange falls from 100% at short range to 36% at long range, which is the inverse of the crystal's electronic permittivity, and is half way between at 0.3 Å.", "In our tests on nine oxides of Zn, Cd or main-group metals, DD-RSH-CAM's gap was always wider than the measured one, by 0.7 eV on average. So this gap may be too wide, and levels may lie nearer one edge or both than is given.", "The remaining notes are on the crystal's structure and ground state.", "The gap in r²SCAN is typically 20 to 30% too narrow, by our tests."], "caution": "Some of these results are doubtful; see the notes after them.", "values": {"host_band_gap_eV": 8.99, "stable_charges": [0, -1, -2], "transition_levels": [{"charges": "0/-1", "above_valence_band_eV": 2.52, "below_conduction_band_eV": 6.47}, {"charges": "-1/-2", "above_valence_band_eV": 3.19, "below_conduction_band_eV": 5.8}]}, "structure": {"cell": {"a": 6.466, "b": 5.333, "c": 12.036, "beta": 102.59}, "sites": [["Sr", "4e", 0.1852, 0.1097, 0.1905], ["Mg", "4e", 0.347, 0.5857, 0.3945], ["B", "4e", 0.183, 0.0904, 0.4325], ["B", "4e", 0.3558, 0.6334, 0.1172], ["O", "4e", 0.1281, 0.1817, 0.8845], ["O", "4e", 0.1514, 0.6226, 0.8699], ["O", "4e", 0.2849, 0.082, 0.5493], ["O", "4e", 0.3774, 0.6036, 0.2303], ["O", "4e", 0.3978, 0.6493, 0.5666]], "relaxed_in": "r²SCAN", "starting_structure": "a calculated one from the Materials Project"}, "ground_state": {"method": "r²SCAN", "program": "our DFT code", "energy_above_hull_meV_per_atom": 0, "magnetic_order": "none"}, "notes_on_the_results": {"notes": ["As the Fermi level rises through the gap, the defect's charge goes from 0 to −1, then −2. (0/−1) lies 2.52 eV above the valence-band top and 6.47 eV below the conduction-band bottom. (−1/−2) lies 3.19 eV above the valence-band top and 5.80 eV below the conduction-band bottom. No positive state was found to be stable in the gap.", "Counting from the valence-band top, the study from r²SCAN's energies, in HSE06's gap of 6.6 eV, has (0/−1) not settled; (−1/−2) at 2.42 eV. That puts (−1/−2) 4.20 eV below HSE06's conduction-band bottom. That study's energy at a charge of −1 isn't plain r²SCAN's, whose self-interaction tends to spread a carrier. The trapped hole's energy is taken from its orbital, as calculated in the same structure without that carrier.", "At a charge of −2, its 9 nearest O (at first 2.54 to 2.97 Å away) move by up to 0.4 Å outwards, and its 2 nearest B (at first 2.92 to 2.98 Å away) move about 0.05 Å outwards. At a charge of −1, with one unpaired electron and 80% of the atoms' spin on one O, its 9 nearest O (at first 2.54 to 2.97 Å away) move by up to 0.4 Å outwards, and its 2 nearest B (at first 2.92 to 2.98 Å away) move about 0.05 Å outwards. At a charge of 0, its 9 nearest O (at first 2.54 to 2.97 Å away) move by up to 0.3 Å outwards and 0.5 Å inwards, and its 2 nearest B (at first 2.92 to 2.98 Å away) move by under 0.05 Å on average, and two O have formed a bond of 1.52 Å.", "At a charge of −1, DD-RSH-CAM leaves a force of 2.0 eV/Å, net of any in the perfect cell, on an atom, so that state might gain up to some tenths of an eV by relaxing. With self-interaction taken out, the study in r²SCAN traps a hole 2.42 eV from the valence-band top, at a charge of −1. Methods can differ by half an eV or more on such a carrier, even on one structure.", "At a charge of +2 and 0 at least one starting structure didn't settle, or rearranged the whole cell, and is left out. At a charge of 0 or above, the vacancy's holes can bond the anions around it in many ways. So further starting structures brought those anions together, or moved one towards the empty site. The most promising new structures, if any, were also relaxed in r²SCAN, and count where it finds them clearly lower. A still lower one isn't ruled out."], "on_the_method": {"known_error": "This sort of defect wasn't checked systematically, but donors' levels deeper than 0.1 eV were 0.4 eV from measured ones on average, and anion vacancies' 0.2 eV."}}, "run_times": {"this_property": ["Our DFT code, r²SCAN DFPT permittivity and Born charges with their ground state (36 atoms, 24 k-points, further k-points of its own for the field's response): 32 s on 16 vCPUs (AMD EPYC).", "Our DFT code, RPA@r²SCAN dielectric matrix at one q-point with its ground state (36 atoms, 2 k-points, 1,690 empty bands, 150 eV screening cutoff): 56 s on 16 vCPUs (AMD EPYC).", "Our DFT code, DD-RSH-CAM single point (36 atoms, 12 k-points): 70 s on 16 vCPUs (AMD EPYC).", "Our DFT code, DD-RSH-CAM's screened stand-in single point with band energies (36 atoms, 12 k-points, bands at 2 k-points): 2.0 min on 16 vCPUs (AMD EPYC).", "Our DFT code, r²SCAN single point (36 atoms, 24 k-points): 11 s on 4 vCPUs (AMD EPYC).", "Our DFT code, HSE06 single point with band energies (36 atoms, 12 k-points, bands at 2 k-points): 89 s on 16 vCPUs (AMD EPYC).", "Our DFT code, r²SCAN single point with band energies (36 atoms, 60 k-points, bands at 4 k-points): 10 s on 16 vCPUs (AMD EPYC).", "Our DFT code, r²SCAN DFPT Γ-point phonons, permittivity and Born charges with their ground state (36 atoms, 24 k-points, further k-points of its own for the field's response): 1.8 min on 16 vCPUs (AMD EPYC).", "pydefect, finite-size charge corrections, 51 runs: 2 to 4 s each on 4 vCPUs, summing to 2.4 min.", "Its runs, timed or not, include those on the perfect crystal, and the semilocal search for the defect's structures."]}}